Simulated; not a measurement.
{"film": "amorphous Ga–Zn oxide (Ga:Zn = 2:1)", "defect": "none", "method": "Plane-wave PAW DFT in VASP 6.6.1, with the potentials In_d, Ga_d_GW, Zn, O and H, at 450 eV, in a periodic amorphous cell of about 72 metal atoms, made self-consistent at the one k-point (¼, ¼, ¼). Each run begins with a rough one in PBEsol, which in a charged cell gives a BRMIX warning, as it starts from neutral atoms. Every run is a single point at a structure that r²SCAN relaxed in our DFT code, in a cell that a learned potential had quenched. r²SCAN and LAK are meta-GGAs, and HSE06 is a screened hybrid. A quadrupole coupling, as NMR sees it, is C_Q = eQV_zz/h, where V_zz is the largest principal value in size of the electric field gradient at the nucleus, with the atoms at rest and no spin. η is that tensor's asymmetry, from 0 to 1, and near 1 the sign of C_Q means little. Q is 2.85783 for ²H, −25.58 for ¹⁷O, 772 for ¹¹⁵In, 107 for ⁷¹Ga and 122 for ⁶⁷Zn, in mb (Pyykkö, Mol. Phys. 116, 1328, 2018), the last good to 8%. The cores are frozen, so their polarisation is left out. Semicore r²SCAN frees the s and p shells under the metals' d shells, with their _sv_GW potentials at 520 eV. In, Ga and Zn count as bonded to O within 2.65, 2.35 and 2.5 Å, and to H within 2.45, 2.2 and 2.25, and H to O within 1.3.", "film's_making": "The film is modelled by 8 cubic, periodic and stoichiometric cells of 168 atoms, with no surface and no hydrogen of their own. A learned potential cooled each from a melt, at 10 K/ps from 1,900 to 700 K, at no pressure. r²SCAN relaxed the cells to zero pressure, though a cube keeps a shear stress of about 1 GPa, and aged them: it put a vacancy (neutral, and +2) or a proton at each O, or a hydride beside each metal atom, relaxed, undid that and relaxed again, and kept any form that was over 0.04 eV lower with no O–O or metal–metal bond. A wider search can still find lower ones. A sputtered or ALD film isn't made so, and its structure may differ.", "known_errors": "Against PySCF's r²SCAN with all electrons in 11 small molecules, the gradients at In, Ga and Zn were on average 10 to 12% too small with the usual potentials, and 2 to 4% with semicore ones, which free the next s and p shells. With either they were about 4% too small at O, and 3% too large at H. In four cells of amorphous InGaZnO₄, semicore potentials raised In's by 10%, Ga's by 9% and Zn's by 4%. No value here is corrected for that. In five defects' cells with the usual potentials, a cutoff of 600 eV or four k-points moved an element's in r²SCAN by under 1% on average. No larger cell was tried, and no second code has repeated a film.", "lab_check": "Against seven measured couplings of Zn, Ga and O in crystalline oxides and hydroxides, r²SCAN's median miss was 20%, which misses our bar of 15%, LAK's 20% and HSE06's 18%. r²SCAN's were 20 to 26% too small at three Ga, 43% at the one Zn, and up to 17% too large at three O. With semicore potentials, which we tried afterwards, its median miss was 18%. We found none at In or H, or in a film.", "series": "Quadrupole couplings: perfect cells of amorphous Ga–Zn oxide (Ga:Zn = 2:1)", "cell": {"name": "cell 7", "atoms": "Ga48 Zn24 O96", "side_Å": 12.9, "film's_density_g/cm³": 5.08}, "⁷¹Ga": {"columns": "the atom (and its neighbours), its shortest and longest bonds in Å, C_Q in MHz in r²SCAN, LAK, HSE06 and semicore r²SCAN, and η in r²SCAN", "rows": ["0 (4 O) 1.83 1.98 25.5 25.9 26.5 27.6 0.77", "1 (4 O) 1.81 1.89 23.0 22.9 23.7 25.2 0.79", "2 (4 O) 1.80 1.95 20.7 20.9 21.8 22.6 0.57", "3 (4 O) 1.82 1.90 13.0 13.0 13.4 14.1 0.54", "4 (4 O) 1.81 1.94 21.2 21.2 22.0 23.3 0.63", "5 (4 O) 1.81 1.94 18.4 18.4 19.3 19.7 0.53", "6 (4 O) 1.81 1.86 10.5 -10.5 -11.0 -11.8 1.00", "7 (4 O) 1.80 1.88 -9.7 -9.6 -10.1 -10.5 0.71", "8 (4 O) 1.81 1.90 15.8 15.9 16.5 17.3 0.56", "9 (4 O) 1.81 1.88 8.0 8.0 8.3 8.6 0.88", "10 (4 O) 1.85 1.91 -13.2 -13.4 -13.8 -14.2 0.81", "11 (4 O) 1.84 1.87 -15.4 -15.3 -16.1 -16.9 0.73", "12 (4 O) 1.80 1.93 -17.4 -17.5 -18.3 -19.0 0.54", "13 (4 O) 1.79 1.88 18.6 18.6 19.4 20.1 0.62", "14 (4 O) 1.82 1.92 -14.9 -14.9 -15.6 -16.7 0.28", "15 (4 O) 1.82 1.92 -10.4 -10.4 -10.9 -11.6 0.24", "16 (4 O) 1.79 1.92 -20.3 -20.2 -21.0 -22.5 0.95", "17 (4 O) 1.81 1.91 -21.6 -21.6 -22.6 -23.6 0.79", "18 (4 O) 1.83 1.89 -9.9 -9.9 -10.3 -10.6 0.85", "19 (5 O) 1.87 2.03 28.0 28.1 28.9 30.5 0.73", "20 (4 O) 1.83 1.93 18.8 18.9 19.5 20.8 0.93", "21 (4 O) 1.79 1.92 -20.5 -20.5 -21.3 -22.6 0.63", "22 (4 O) 1.81 1.87 8.4 8.3 8.7 9.0 0.95", "23 (5 O) 1.85 2.03 15.6 15.7 16.1 16.6 0.36", "24 (4 O) 1.80 1.90 -13.1 -13.1 -13.8 -13.8 0.74", "25 (4 O) 1.82 1.90 -10.7 -10.7 -11.1 -11.6 0.97", "26 (4 O) 1.79 1.91 19.3 19.3 19.8 20.8 0.71", "27 (4 O) 1.78 1.91 20.7 20.8 21.7 22.0 0.74", "28 (4 O) 1.83 1.89 18.3 18.5 19.0 20.1 0.89", "29 (4 O) 1.79 1.89 -14.1 -14.3 -14.9 -15.3 0.67", "30 (4 O) 1.83 1.87 -13.0 -13.0 -13.6 -14.0 0.12", "31 (4 O) 1.82 1.91 19.9 19.8 20.5 21.8 0.06", "32 (4 O) 1.81 1.91 15.2 15.2 15.9 16.7 0.81", "33 (4 O) 1.83 1.88 11.1 11.2 11.5 13.0 0.60", "34 (4 O) 1.79 1.91 -18.1 -18.1 -18.9 -20.5 0.15", "35 (5 O) 1.87 1.98 -7.1 -6.9 -7.4 -8.2 0.71", "36 (4 O) 1.81 1.92 -23.2 -23.3 -24.3 -25.4 0.28", "37 (4 O) 1.83 1.89 12.3 12.3 12.7 13.8 0.86", "38 (4 O) 1.81 1.87 12.3 12.3 12.9 13.2 0.36", "39 (4 O) 1.82 1.90 17.0 17.1 17.7 18.6 0.13", "40 (5 O) 1.86 2.04 -19.0 -19.1 -20.0 -21.5 0.64", "41 (5 O) 1.84 2.02 -17.4 -17.5 -18.0 -19.0 0.55", "42 (5 O) 1.83 2.13 25.1 25.4 25.7 26.4 0.71", "43 (4 O) 1.82 1.90 15.4 15.2 15.8 17.3 0.20", "44 (4 O) 1.78 1.90 30.6 30.6 31.8 33.5 0.90", "45 (4 O) 1.82 1.87 -14.5 -14.5 -15.1 -16.1 0.68", "46 (4 O) 1.78 1.90 -18.7 -18.6 -19.4 -20.1 0.73", "47 (4 O) 1.82 1.88 13.5 13.6 14.1 15.4 0.66"], "mean_size_of_C_Q_MHz": {"all": {"r²SCAN": 16.6, "LAK": 16.7, "HSE06": 17.3, "semicore r²SCAN": 18.2}, "the 42 with 4 O": {"r²SCAN": 16.3, "LAK": 16.4, "HSE06": 17.0, "semicore r²SCAN": 17.9}, "the 6 with 5 O": {"r²SCAN": 18.7, "LAK": 18.8, "HSE06": 19.3, "semicore r²SCAN": 20.4}}}, "⁶⁷Zn": {"columns": "the atom (and its neighbours), its shortest and longest bonds in Å, C_Q in MHz in r²SCAN, LAK, HSE06 and semicore r²SCAN, and η in r²SCAN", "rows": ["48 (4 O) 1.89 2.41 34.8 35.5 35.4 36.8 0.74", "49 (4 O) 1.87 2.10 -23.9 -24.0 -24.9 -25.1 0.72", "50 (4 O) 1.90 2.16 28.1 28.5 28.7 28.4 0.77", "51 (4 O) 1.90 1.97 16.1 16.5 16.5 15.5 0.53", "52 (4 O) 1.83 2.49 48.6 49.1 49.4 49.8 0.75", "53 (4 O) 1.95 2.03 36.3 36.9 36.5 38.0 0.41", "54 (5 O) 1.92 2.33 26.7 27.4 27.1 27.7 0.73", "55 (4 O) 1.92 2.06 16.6 17.0 16.9 16.9 0.37", "56 (4 O) 1.90 2.04 24.8 25.2 25.1 25.8 0.06", "57 (4 O) 1.93 2.10 -19.3 -19.6 -20.0 -19.7 0.83", "58 (4 O) 1.86 2.14 -26.6 -26.7 -27.9 -26.9 0.65", "59 (4 O) 1.95 2.04 -15.8 -16.1 -16.4 -15.9 0.21", "60 (4 O) 1.89 2.25 41.7 42.3 42.5 43.3 0.60", "61 (4 O) 1.88 2.01 -27.1 -27.3 -28.7 -28.9 0.60", "62 (4 O) 1.98 2.02 11.5 11.6 11.6 12.5 0.48", "63 (4 O) 1.90 2.03 24.5 24.8 24.6 25.5 0.66", "64 (4 O) 1.95 2.09 33.4 34.0 33.5 35.2 0.67", "65 (4 O) 1.91 2.11 33.8 34.3 33.8 35.8 0.65", "66 (5 O) 1.97 2.13 17.0 17.5 16.9 17.5 0.38", "67 (4 O) 1.88 2.22 -30.5 -30.9 -31.5 -31.6 0.39", "68 (5 O) 1.93 2.46 -14.5 -14.8 -15.1 -15.9 0.35", "69 (4 O) 1.92 1.96 24.8 25.2 24.9 26.4 0.28", "70 (4 O) 1.98 2.23 22.3 22.9 22.6 23.4 0.52", "71 (4 O) 1.96 2.06 14.1 14.5 14.4 13.7 0.09"], "mean_size_of_C_Q_MHz": {"all": {"r²SCAN": 25.5, "LAK": 25.9, "HSE06": 26.0, "semicore r²SCAN": 26.5}, "the 21 with 4 O": {"r²SCAN": 26.4, "LAK": 26.8, "HSE06": 26.9, "semicore r²SCAN": 27.4}, "the 3 with 5 O": {"r²SCAN": 19.4, "LAK": 19.9, "HSE06": 19.7, "semicore r²SCAN": 20.3}}}, "¹⁷O": {"columns": "the atom (and its neighbours), its shortest and longest bonds in Å, C_Q in MHz in r²SCAN, LAK, HSE06 and semicore r²SCAN, and η in r²SCAN", "rows": ["72 (Ga2Zn) 1.80 1.97 4.96 4.52 5.19 4.97 0.33", "73 (Ga2Zn) 1.84 2.04 5.29 4.98 5.45 5.30 0.49", "74 (Ga2Zn) 1.81 1.95 4.73 4.38 4.92 4.74 0.65", "75 (GaZn3) 1.87 2.22 -2.44 -2.30 -2.56 -2.46 0.93", "76 (Ga3) 1.90 1.92 6.31 5.91 6.50 6.33 0.11", "77 (GaZn2) 1.78 1.98 5.21 4.90 5.35 5.21 0.31", "78 (Ga3) 1.85 1.92 6.59 6.14 6.80 6.62 0.26", "79 (Ga2Zn) 1.82 1.88 4.59 4.34 4.74 4.60 0.45", "80 (Ga2Zn) 1.84 1.90 5.39 4.96 5.60 5.40 0.06", "81 (GaZn2) 1.83 1.96 5.30 4.91 5.46 5.30 0.31", "82 (Ga3Zn) 1.89 2.41 3.44 3.28 3.57 3.45 0.54", "83 (Ga2Zn) 1.88 1.99 2.68 2.58 2.75 2.69 0.13", "84 (GaZn2) 1.78 1.95 3.80 3.48 3.95 3.81 0.29", "85 (Ga3) 1.83 2.03 5.88 5.60 6.00 5.88 0.62", "86 (Ga2Zn) 1.79 1.97 5.18 4.83 5.36 5.19 0.93", "87 (Ga3) 1.81 2.13 -3.91 -3.72 -4.04 -3.92 0.97", "88 (Ga2Zn) 1.79 1.98 5.77 5.42 5.95 5.78 0.88", "89 (Ga3) 1.86 1.91 5.04 4.63 5.27 5.05 0.20", "90 (GaZn2) 1.82 1.93 3.14 2.80 3.30 3.15 0.39", "91 (Ga3) 1.83 1.91 5.75 5.39 5.95 5.76 0.22", "92 (GaZn3) 1.89 2.33 3.68 3.45 3.79 3.68 0.34", "93 (Ga2Zn2) 1.91 2.10 3.18 3.01 3.26 3.18 0.49", "94 (Ga2Zn) 1.84 2.01 5.57 5.26 5.73 5.58 0.48", "95 (Ga2Zn) 1.83 2.02 5.04 4.69 5.17 5.06 0.52", "96 (GaZn2) 1.85 1.95 -5.17 -4.86 -5.38 -5.18 0.90", "97 (Ga2Zn) 1.88 1.93 5.68 5.27 5.90 5.69 0.44", "98 (Ga2Zn) 1.81 1.97 5.80 5.41 5.98 5.81 0.40", "99 (Ga2Zn) 1.82 2.04 6.73 6.29 6.89 6.74 0.44", "100 (Ga2Zn) 1.85 1.94 5.27 4.89 5.43 5.27 0.76", "101 (Ga3) 1.82 1.91 6.06 5.69 6.23 6.08 0.38", "102 (Ga2Zn) 1.85 1.96 5.86 5.48 6.03 5.86 0.58", "103 (Ga2Zn) 1.78 2.02 5.70 5.24 5.91 5.71 0.46", "104 (Ga2Zn) 1.80 2.10 -4.83 -4.53 -5.04 -4.86 0.94", "105 (Ga3) 1.86 2.04 5.88 5.47 6.09 5.90 0.70", "106 (Ga2Zn) 1.81 1.91 5.42 4.95 5.64 5.43 0.67", "107 (Ga3) 1.84 2.02 5.71 5.39 5.88 5.72 0.40", "108 (GaZn3) 1.81 2.46 3.76 3.58 3.89 3.76 0.27", "109 (Ga2Zn) 1.82 2.01 5.08 4.78 5.22 5.09 0.86", "110 (Ga2Zn) 1.81 1.92 5.95 5.52 6.13 5.97 0.31", "111 (Ga3) 1.85 1.95 5.36 4.98 5.55 5.37 0.13", "112 (Ga2Zn) 1.84 1.96 3.03 2.84 3.16 3.04 0.93", "113 (GaZn2) 1.81 2.04 3.40 3.19 3.49 3.40 0.94", "114 (Ga3) 1.89 2.08 5.30 4.91 5.54 5.32 0.87", "115 (Ga3) 1.87 1.92 5.93 5.51 6.15 5.95 0.27", "116 (Ga3) 1.82 2.03 5.08 4.63 5.30 5.10 0.47", "117 (GaZn2) 1.86 2.00 -3.38 -3.25 -3.53 -3.41 0.87", "118 (Ga2Zn) 1.81 1.95 5.52 5.12 5.71 5.53 0.52", "119 (Ga2Zn) 1.84 2.02 6.27 5.86 6.44 6.29 0.41", "120 (Ga3) 1.81 1.96 5.09 4.74 5.29 5.11 0.68", "121 (Ga2) 1.79 1.82 4.80 4.36 5.02 4.82 0.58", "122 (Ga2Zn) 1.82 2.01 -3.69 -3.53 -3.82 -3.71 0.84", "123 (Ga2Zn) 1.83 1.91 3.98 3.60 4.18 3.99 0.62", "124 (GaZn2) 1.80 1.97 4.25 3.99 4.41 4.26 0.89", "125 (Zn4) 1.93 2.06 1.69 1.59 1.75 1.68 0.48", "126 (Ga3) 1.87 1.94 5.83 5.52 5.99 5.84 0.36", "127 (Ga3) 1.88 1.93 5.45 5.09 5.61 5.47 0.33", "128 (Ga2Zn) 1.81 1.98 5.42 5.05 5.61 5.42 0.34", "129 (Ga3) 1.85 1.98 5.70 5.32 5.90 5.72 0.42", "130 (Ga2Zn) 1.79 2.01 -4.41 -4.17 -4.63 -4.43 0.42", "131 (Ga2Zn) 1.80 2.10 5.05 4.74 5.18 5.06 0.46", "132 (Ga2Zn) 1.86 2.12 4.35 4.12 4.50 4.36 0.69", "133 (Ga2Zn) 1.86 1.98 6.92 6.55 7.06 6.93 0.22", "134 (Ga2Zn2) 1.87 2.23 -3.75 -3.56 -3.90 -3.75 0.52", "135 (Ga2Zn) 1.83 1.97 5.36 5.13 5.50 5.38 0.32", "136 (Ga2Zn) 1.80 2.13 5.19 4.87 5.36 5.20 0.47", "137 (Ga2Zn) 1.81 2.04 5.52 5.11 5.73 5.53 0.76", "138 (Ga2Zn) 1.86 2.01 4.69 4.36 4.87 4.70 0.25", "139 (Ga2Zn) 1.87 1.94 6.43 6.15 6.54 6.44 0.18", "140 (Ga3) 1.86 1.89 5.88 5.42 6.14 5.90 0.19", "141 (Ga2Zn) 1.80 1.96 4.22 4.01 4.36 4.23 0.85", "142 (GaZn2) 1.82 2.00 -3.68 -3.48 -3.82 -3.69 0.71", "143 (Ga3) 1.87 1.92 5.50 5.11 5.71 5.51 0.45", "144 (Ga3) 1.84 1.90 5.09 4.67 5.30 5.11 0.24", "145 (Ga2Zn) 1.82 1.92 5.01 4.58 5.20 5.02 0.36", "146 (GaZn2) 1.81 1.92 5.73 5.32 5.90 5.73 0.52", "147 (Ga2) 1.83 1.84 -5.81 -5.55 -6.02 -5.84 0.43", "148 (Ga2Zn2) 1.83 2.25 3.59 3.43 3.69 3.60 0.71", "149 (Ga2Zn2) 1.85 2.11 3.17 2.97 3.31 3.17 0.78", "150 (Zn4) 1.89 2.07 -3.57 -3.44 -3.65 -3.56 0.64", "151 (Ga2Zn2) 1.89 2.49 3.66 3.50 3.76 3.66 0.80", "152 (Ga3) 1.86 1.90 5.66 5.32 5.85 5.68 0.15", "153 (Ga3) 1.89 2.00 5.70 5.39 5.88 5.71 0.56", "154 (Ga3) 1.88 1.90 5.92 5.57 6.08 5.94 0.31", "155 (Ga2Zn2) 1.87 2.14 2.58 2.45 2.68 2.61 0.17", "156 (Ga2Zn) 1.84 1.98 4.24 3.93 4.40 4.25 0.51", "157 (Ga2Zn) 1.83 2.11 -5.54 -5.21 -5.77 -5.56 0.89", "158 (GaZn2) 1.81 1.95 -3.89 -3.72 -4.03 -3.91 0.93", "159 (Ga3) 1.81 1.92 5.30 5.00 5.46 5.32 0.11", "160 (Ga2) 1.79 1.79 -5.15 -4.76 -5.40 -5.17 0.65", "161 (Ga2Zn) 1.81 2.00 5.69 5.28 5.89 5.70 0.58", "162 (Ga2Zn) 1.81 2.03 -4.40 -4.08 -4.59 -4.41 0.74", "163 (Ga2Zn) 1.83 1.96 5.90 5.52 6.07 5.92 0.70", "164 (GaZn2) 1.86 2.06 3.75 3.56 3.84 3.76 0.52", "165 (Ga3) 1.83 1.96 3.95 3.65 4.07 3.94 0.21", "166 (Ga2Zn) 1.82 2.03 5.39 4.89 5.60 5.40 0.26", "167 (GaZn2) 1.79 1.98 -4.41 -4.10 -4.60 -4.43 0.81"], "mean_size_of_C_Q_MHz": {"all": {"r²SCAN": 4.89, "LAK": 4.57, "HSE06": 5.05, "semicore r²SCAN": 4.9}, "the 3 with 2 metals": {"r²SCAN": 5.25, "LAK": 4.89, "HSE06": 5.48, "semicore r²SCAN": 5.28}, "the 81 with 3 metals": {"r²SCAN": 5.12, "LAK": 4.78, "HSE06": 5.3, "semicore r²SCAN": 5.13}, "the 12 with 4 metals": {"r²SCAN": 3.21, "LAK": 3.05, "HSE06": 3.32, "semicore r²SCAN": 3.21}}}, "run_times": ["r²SCAN ground state, with core levels and field gradients, in VASP (168 atoms): 568 s on 16 vCPUs (AMD EPYC).", "LAK ground state, with core levels and field gradients, in VASP (168 atoms): 659 s on 16 vCPUs (Intel Xeon).", "HSE06 ground state, with core levels and field gradients, in VASP (168 atoms): 3,396 s on 16 vCPUs (AMD EPYC).", "semicore r²SCAN ground state, with core levels and field gradients, in VASP (168 atoms): 2,246 s on 16 vCPUs (AMD EPYC)."]}